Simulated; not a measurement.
{"formula": "RbHgBeF6", "space_group": "C2", "property": "refractive index and optical absorption", "method": {"name": "r²SCAN by independent particles, moved to HSE06's gap, without excitons, local fields, phonons or spin–orbit coupling", "program": "dft", "known_error": "We have no test on magnets, and in our tests on 54 other crystals with direct gaps over 1.2 eV, it missed the refractive index measured below the gap by 3% on average."}, "notes": ["The onsets share the error of HSE06's gap. We have no test on such magnets, and in our tests on 44 magnetic insulators of 3d metals HSE06 missed the measured gap by 0.7 eV on average.", "The remaining notes are on the crystal's structure and ground state.", "r²SCAN can choose the wrong magnetic order, or give one to a crystal that really has none."], "caution": "Some of these results are doubtful; see the notes after them.", "values": {"refractive_index_at_long_wavelengths": 1.64, "electronic_permittivity": 2.7, "refractive_index_at_589_nm": 1.4, "refractive_index_at_589_nm_by_polarisation": {"along b": 1.31, "along a": 1.5, "along c": 1.78}, "birefringence_at_long_wavelengths": 0.138, "birefringence_at_589_nm": 0.465, "abbe_number": null, "onset_of_direct_absorption_at_1_per_μm_eV": 2.05, "onset_above_band_gap_eV": 0.1, "onset_of_direct_absorption_at_10_per_μm_eV": 2.07, "direct_absorption_at_589_nm_per_μm": 13, "efficiency_of_an_ideal_solar_cell_0.5_μm_thick_by_direct_absorption_percent": 11.2}, "structure": {"cell": {"a": 5.389, "b": 9.197, "c": 5.885, "beta": 92.06}, "sites": [["Rb", "2a", 0, 0, 0], ["Hg", "2b", 0, 0.2916, 0.5], ["Be", "2b", 0, 0.6155, 0.5], ["F", "4c", 0.1822, 0.5164, 0.3772], ["F", "4c", 0.1612, 0.7127, 0.6672], ["F", "4c", 0.1703, 0.2895, 0.8064]], "relaxed_in": "r²SCAN", "starting_structure": "a calculated one from the Alexandria database"}, "ground_state": {"method": "r²SCAN", "program": "dft", "energy_above_hull_meV_per_atom": 49, "magnetic_order": "antiferromagnetic"}, "notes_on_the_results": {"notes": ["Every transition is moved up by 1.23 eV, which makes the least direct gap 2.05 eV, as in HSE06. The band gap in HSE06 is 1.96 eV, and without phonons nothing is absorbed between the two.", "The transition across r²SCAN's least direct gap is forbidden or nearly so: its Kane energy 2|p|²/m is under 0.01 eV. No transition at that point up to 3.0 eV higher has a mean Kane energy of 1 eV. But absorption is strong just above that gap, so the transition across the least direct gap doesn't describe the edge.", "Some polarisation reaches 1 per μm at 2.05 eV, and each has done so by 2.59 eV. But they don't all reach it at once until 2.76 eV.", "Up to 9 eV, the mean ε₂, smoothed by 0.1 eV, has peaks of 1.7 at 3.1 eV, 4.3 at 4.2 eV, 0.67 at 4.8 eV and 0.79 at 8.5 eV.", "Light of 589 nm lies above the direct gap, so the index there is the real part of a complex one, which we haven't tested and which can change fast with the wavelength. The mean index rises by 0.1804 from 656 to 486 nm, for an Abbe number of 1.9, which doesn't count, since the crystal absorbs at or near those wavelengths.", "Sunlight (AM1.5G) offers 15.6 mA/cm² above the band gap of 1.96 eV, of which a film 500 nm thick on a mirror, with no reflection at its front, absorbs 7.4 by direct transitions. With only the radiative loss of a perfect absorber with that gap, a film's efficiency would be 11.2%. That is as uncertain as the absorption near the edge.", "The shift exceeds the gap that it corrects, so the strength of the absorption near the edge is uncertain. Where that absorption is strong, the index is uncertain too, even at long wavelengths. In a magnet one shift for all transitions is crude, and those within an ion's own shell, which colour many such crystals, are missing. If p, d or f levels of Hg form a band edge, spin–orbit coupling mixes them, which can brighten a weak or forbidden transition, though not one that parity forbids, and can shrink the spread between polarisations.", "The remaining notes are on the crystal's structure and ground state.", "The crystal's relaxation moved far from the starting structure.", "Where a spin is spread over several atoms, as here, the gap in r²SCAN was typically about half of HSE06's in our tests."]}, "run_times": {"this_property": ["HSE06 single point with band energies (18 atoms, 24 k-points, bands at 4 k-points, spin-polarised): 34 s on 16 vCPUs (Intel Xeon).", "r²SCAN single point with independent-particle optics (18 atoms, 128 k-points, 133 bands, k·p interpolation between the k-points, spin-polarised): 84 s on 16 vCPUs (Intel Xeon).", "r²SCAN single point with independent-particle optics (18 atoms, 128 k-points, 1 k-point for the optics, 25 empty bands, spin-polarised): 30 s on 16 vCPUs (Intel Xeon).", "Together these used 39 vCPU-minutes."]}}